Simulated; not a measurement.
{"formula": "VN", "space_group": "Fm-3m", "property": "relaxed structure and ground state", "method": {"name": "vdW-DF3-opt2", "program": "VASP 6.6.1", "in_general": "The crystal is relaxed with density functional theory in VASP, a plane-wave PAW code, using vdW-DF3-opt2, a nonlocal van der Waals functional, with spin. DFT starts from a learned potential's guess (PET-MAD or PET-OMat) where that lies near the starting structure, and from the starting structure too where the guess goes far. A few collinear magnetic orders are tried wherever a moment survives, and the relaxation keeps the starting symmetry unless such an order lowers it. All this is at 0 K, for perfectly ordered crystals, without zero-point energy, spin–orbit coupling or a Hubbard U. VASP gives the energies, forces and stresses, and our own optimiser moves the atoms and the cell, with the stress corrected for the finite cutoff."}, "structure": {"cell": {"a": 4.094}, "sites": [["V", "4a", 0, 0, 0], ["N", "4b", 0.5, 0.5, 0.5]], "relaxed_in": "vdW-DF3-opt2", "starting_structure": "a measured one from the Crystallography Open Database", "before_relaxation": {"space_group": "Fm-3m", "cell": {"a": 4.133}, "sites": [["V", "4a", 0, 0, 0], ["N", "4b", 0.5, 0.5, 0.5]]}}, "values": {"volume_Å3_per_atom": 8.58, "density_g_per_cm3": 6.29, "formation_energy_eV_per_atom": -1.204, "band_gap_eV": 0.0, "magnetic_order": "none"}, "measured": ["Measured at an unlisted temperature: a = 4.133 Å (Sharygin et al., Minerals, 2020; COD 1557477). The relaxed volume is 2.8% smaller."], "notes_on_the_results": {"notes": ["Relaxed VN: space group Fm-3m, 2 atoms in the primitive cell, 8.58 Å³ per atom, 6.29 g/cm³", "Neighbours: V has 6 N at 2.05 Å and 12 V at 2.90 Å [VN₆ octahedron]. N has 6 V at 2.05 Å.", "Formation energy: −1.204 eV per atom, from bcc V (space group Im-3m) and N₂ molecules.", "Magnetism: no moments. No lower state came from starting with parallel or opposed spins.", "Band gap (vdW-DF3-opt2): none, so it is a metal. The density of states at the Fermi level, averaged over about 0.1 eV, is 0.84 per eV per atom."]}, "run_times": {"this_calculation": ["VASP, vdW-DF3-opt2 single point, 8 runs (light settings): from 13 s (2 atoms, 7×7×7 k-mesh, spin-polarised) to 64 s (4 atoms, 1,372 k-points, spin-polarised) on 16 vCPUs, summing to 3.6 min.", "The learned potential PET-OMat, finite-difference Hessian to precondition DFT's relaxation, 2 runs (2 atoms): 6 to 10 s each on 4 vCPUs (AMD EPYC).", "VASP, vdW-DF3-opt2 relaxation, 2 runs (2 atoms, 3 steps): 36 s (14×14×14 k-mesh) and 47 s (18×18×18 k-mesh) on 16 vCPUs (Intel Xeon).", "VASP, vdW-DF3-opt2 single point with band energies (2 atoms, 14×14×14 k-mesh, bands at 199 k-points): 23 s on 16 vCPUs (AMD EPYC).", "Together these used 87 vCPU-minutes."]}}